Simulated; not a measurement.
{"formula": "Rb2Pb(SeO4)2", "space_group": "R-3m", "property": "Seebeck coefficient against doping and temperature", "of": {"carriers": "electrons"}, "method": {"name": "Boltzmann equation at a constant relaxation time, on HSE06's bands with spin–orbit coupling, as our own script fitted them to its levels and r²SCAN's", "program": "The DFT code and BoltzTraP2 26.3.1", "known_error": "In our only tests with gaps over 1 eV in r²SCAN, on three oxides and TiCoSb, whose gaps reach 2.2 eV, it fell short of all 14 measured coefficients, typically by a third."}, "notes": ["BoltzTraP2 interpolated the bands from 121 k-points that symmetry leaves distinct, and misses further points near the edges by about 1 meV.", "Each mass is that of one parabolic band with as many electrons and the same conductivity or Seebeck coefficient.", "The values without an axis are for grains of all orientations side by side.", "While one sign of carrier conducts, the coefficient depends on how the relaxation time changes with energy, and not on its length. The second set of values has scattering in proportion to the density of states, which in doped crystals missed measurements by more, nearly always falling short, and sometimes had the wrong sign.", "The highest power factor is sought among the dopings of 10¹⁷ to 10²¹ per cm³ that give the coefficient the carriers' own sign, and leave the Fermi level within 0.5 eV of the gap.", "Doping only moves the Fermi level in the static crystal's bands, which is crude at 10²¹ per cm³. Phonon drag and polarons are left out, and whether the crystal can be so doped or so heated isn't calculated.", "The remaining notes are on the crystal's structure and ground state.", "The gap in r²SCAN is typically 20 to 30% too narrow, by our tests.", "With spin–orbit coupling a gap in r²SCAN is usually too narrow, so it needn't be nearer the real one than the gap without."], "structure": {"cell": {"a": 5.783, "c": 21.987}, "sites": [["Rb", "6c", 0, 0, 0.1988], ["Pb", "3a", 0, 0, 0], ["Se", "6c", 0, 0, 0.3975], ["O", "6c", 0, 0, 0.3232], ["O", "18h", 0.1556, 0.8444, 0.5771]], "relaxed_in": "r²SCAN", "starting_structure": "a calculated one from the Materials Cloud three-dimensional crystals database, as copied in the data set Massive Atomic Diversity"}, "values": {"net_doping_per_cm3": [1e+18, 1e+19, 1e+20, 1e+21], "seebeck_coefficient_microvolt_per_K": {"300 K": [-495, -300, -128, -48], "600 K": [-603, -406, -219, -85], "900 K": [-672, -475, -281, -113]}, "seebeck_coefficient_with_scattering_by_density_of_states_microvolt_per_K": {"300 K": [-432, -238, -71, 45], "600 K": [-527, -330, -141, 14], "900 K": [-593, -395, -200, -23]}, "seebeck_coefficient_by_axis_microvolt_per_K": {"a": {"300 K": [-497, -302, -130, -40], "600 K": [-603, -406, -218, -77], "900 K": [-669, -471, -277, -106]}, "c": {"300 K": [-476, -280, -101, -157], "600 K": [-605, -409, -232, -162], "900 K": [-708, -510, -321, -167]}}, "conductivity_over_relaxation_time_1e18_per_ohm_m_s": {"300 K": [0.031, 0.31, 2.8, 13], "600 K": [0.022, 0.22, 2.0, 11], "900 K": [0.014, 0.14, 1.3, 8.6]}, "conductivity_over_relaxation_time_by_axis_1e18_per_ohm_m_s": {"a": {"300 K": [0.042, 0.42, 3.8, 19], "600 K": [0.03, 0.3, 2.7, 15], "900 K": [0.019, 0.19, 1.8, 11]}, "c": {"300 K": [0.0084, 0.082, 0.65, 2.7], "600 K": [0.0052, 0.051, 0.45, 3.1], "900 K": [0.0037, 0.037, 0.35, 2.8]}}, "fermi_level_above_the_conduction_band_bottom_eV": {"300 K": [-0.08, -0.02, 0.06, 0.22], "600 K": [-0.24, -0.12, 0.01, 0.18], "900 K": [-0.43, -0.25, -0.07, 0.14]}, "conductivity_mass_in_electron_masses": {"300 K": [0.91, 0.92, 1.0, 2.1], "600 K": [1.3, 1.3, 1.4, 2.6], "900 K": [2.0, 2.0, 2.2, 3.3]}, "seebeck_mass_in_electron_masses": {"300 K": [1.0, 1.0, 1.1, 1.6], "600 K": [1.2, 1.2, 1.2, 1.5], "900 K": [1.3, 1.3, 1.4, 1.4]}, "highest_power_factor_over_relaxation_time_1e10_W_per_m_K2_s": {"300 K": 4.5, "600 K": 10, "900 K": 13}, "doping_at_that_power_factor_per_cm3": {"300 K": 8e+19, "600 K": 2e+20, "900 K": 4e+20}, "seebeck_coefficient_at_that_power_factor_microvolt_per_K": {"300 K": -140, "600 K": -158, "900 K": -178}, "gap_of_these_bands_eV": 4.85}, "ground_state": {"method": "r²SCAN", "program": "dft", "energy_above_hull_meV_per_atom": 0, "magnetic_order": "none"}, "notes_on_the_results": {"notes": ["The bands are r²SCAN's, corrected by a fit to HSE06's own levels at 35 k-points. Near the edges the fit misses a point that is left out of it by about 2 meV, on average.", "The bands have a gap of 4.85 eV, against a gap of 3.92 eV in r²SCAN with spin–orbit coupling.", "Within 0.3 eV of their bottom, the conduction bands have minima at the zone-boundary point k = (0, 0, 1.5) (one valley) and at the zone-boundary point k = (0.5, 0, 0.5) (3 valleys, 0.22 eV higher). Here k is in the reciprocal axes of the conventional cell. Valleys with a barrier of under 15 meV between them count as one."]}, "run_times": {"this_property": ["r²SCAN+SOC single point with band energies, 4 runs (13 atoms, 50 k-points): from 8 s (bands at 6 k-points) to 27 s (bands at 124 k-points) on 16 vCPUs (Intel Xeon), summing to 58 s.", "r²SCAN+SOC single point with band energies (13 atoms, 50 k-points, bands at 3 k-points): 21 s on 4 vCPUs (Intel Xeon).", "Gaussian-process model of a hybrid's correction to the bands, 3 runs: 1 s each on 4 vCPUs (Intel Xeon), summing to 3 s.", "HSE06+SOC single point with band energies, 2 runs (13 atoms, 25 k-points, light settings): 72 s (bands at 12 k-points) and 3.4 min (bands at 18 k-points) on 16 vCPUs (Intel Xeon).", "BoltzTraP2, band interpolation and Boltzmann transport (13 atoms, 9 bands, 121 irreducible k-points): 5 s on 4 vCPUs (Intel Xeon).", "BoltzTraP2, band interpolation and search for valleys (13 atoms, 9 bands, 121 irreducible k-points): 3 s on 4 vCPUs (AMD EPYC).", "Together these used 91 vCPU-minutes."]}}